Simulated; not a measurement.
{"formula": "Hf2TiN", "space_group": "Immm", "property": "shifts of the vibrations at Γ with pressure", "method": {"name": "harmonic modes at Γ, from force constants by perturbation theory in r²SCAN, in cells with 2% less and more volume, with the shape and atoms relaxed", "program": "The DFT code, with our own scripts for the modes and their slopes", "known_error": "In our only test on a metal, Sb, the slope was nearly twice the measured one, while in 14 insulators without moments, half of 62 measured slopes, all under 10 cm⁻¹ per GPa, were met within 0.4."}, "notes": ["A Grüneisen parameter is −d ln ν/d ln V, and a slope is that times the frequency over the bulk modulus, both at zero pressure and 0 K.", "In our tests, two codes' Grüneisen parameters differed by up to 0.15 for lines above 170 cm⁻¹, and mostly by up to 0.4 for those from 90 to 150, and none under 90 was compared. For a line near 90 cm⁻¹ that pressure softens fast, they were −5.9 and −4.4.", "In our tests on 20 non-magnetic metals in r²SCAN, 1.5 times the k-points along each axis changed the highest line's Grüneisen parameter by 3% or less in 18, and by 10 and 14% in the other two.", "The k-points can move a metal's low modes far: in our tests a denser mesh raised one by half in one metal, and made a large imaginary one real in another.", "The values leave out spin–orbit coupling."], "caution": "Some of these results are doubtful; see the notes after them.", "values": {"highest_mode_slope_cm-1_per_GPa": 6.0, "highest_mode_gruneisen_parameter": 1.56, "least_gruneisen_parameter_of_modes_from_50_cm-1": 0.48, "modes": [{"frequency_cm-1": 130, "symmetry": "B2g", "allowed_in": "Raman", "gruneisen_parameter": 2.0, "slope_cm-1_per_GPa": 1.6, "kinetic_energy_and_motion": "Hf 100%"}, {"frequency_cm-1": 140, "symmetry": "B3g", "allowed_in": "Raman", "gruneisen_parameter": 1.6, "slope_cm-1_per_GPa": 1.4, "kinetic_energy_and_motion": "Hf 100%"}, {"frequency_cm-1": 173, "symmetry": "B1u", "allowed_in": "infrared", "gruneisen_parameter": 1.49, "slope_cm-1_per_GPa": 1.6, "kinetic_energy_and_motion": "Ti 88%"}, {"frequency_cm-1": 185, "symmetry": "Ag", "allowed_in": "Raman", "gruneisen_parameter": 1.48, "slope_cm-1_per_GPa": 1.7, "kinetic_energy_and_motion": "Hf 100%"}, {"frequency_cm-1": 211, "symmetry": "B2u", "allowed_in": "infrared", "gruneisen_parameter": 0.8, "slope_cm-1_per_GPa": 1.0, "kinetic_energy_and_motion": "Ti 66%, N 20%"}, {"frequency_cm-1": 247, "symmetry": "B3u", "allowed_in": "infrared", "gruneisen_parameter": 0.48, "slope_cm-1_per_GPa": 0.7, "kinetic_energy_and_motion": "Ti 88%"}, {"frequency_cm-1": 484, "symmetry": "B1u", "allowed_in": "infrared", "gruneisen_parameter": 1.45, "slope_cm-1_per_GPa": 4.3, "kinetic_energy_and_motion": "N 96%"}, {"frequency_cm-1": 573, "symmetry": "B3u", "allowed_in": "infrared", "gruneisen_parameter": 1.26, "slope_cm-1_per_GPa": 4.4, "kinetic_energy_and_motion": "N 97%"}, {"frequency_cm-1": 632, "symmetry": "B2u", "allowed_in": "infrared", "gruneisen_parameter": 1.56, "slope_cm-1_per_GPa": 6.0, "kinetic_energy_and_motion": "N 77%, Ti 23%; stretches Ti–N"}], "bulk_modulus_GPa": 165, "percent_change_of_axes_for_1_percent_of_volume": {"a": 0.32, "b": 0.27, "c": 0.4}}, "structure": {"cell": {"a": 3.268, "b": 4.086, "c": 9.719}, "sites": [["Hf", "4i", 0, 0, 0.3443], ["Ti", "2a", 0, 0, 0], ["N", "2d", 0.5, 0, 0.5]], "relaxed_in": "r²SCAN", "starting_structure": "a calculated one from the Alexandria database"}, "ground_state": {"method": "r²SCAN", "program": "dft", "energy_above_hull_meV_per_atom": 60, "magnetic_order": "none"}, "notes_on_the_results": {"notes": ["If it's really a metal, free electrons largely hide the infrared lines.", "A separate calculation of its harmonic spectrum, by frozen waves, found no imaginary mode at its own wavevectors."]}, "run_times": {"this_property": ["r²SCAN relaxation in a fixed cell, 6 runs (4 atoms, 3,200 k-points): from 10 s (2 steps) to 28 s (3 steps) on 16 vCPUs, summing to 1.8 min.", "r²SCAN DFPT Γ-point phonons with their ground state, 3 runs (4 atoms, 3,087 k-points): 7.0 to 10 min each on 16 vCPUs (AMD EPYC), summing to 26 min.", "Together these used 7.5 vCPU-hours."]}}